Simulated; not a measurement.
{"formula": "Ca3GaP", "space_group": "Pnma", "property": "relaxed structure and formation energy", "method": {"name": "r²SCAN+rVV10", "program": "dft"}, "notes": ["A learned potential took the relaxation's first steps, and DFT finished it. No distortion of lower symmetry was looked for, except any that an order of spins or orbitals brings, so the crystal may be unstable against one.", "The hull is built from a list of measured and predicted phases of these elements, in the same method. Most of those were relaxed by a learned potential and then loosely by DFT, which in a few left the potential's cell as it was.", "The states at the Fermi level are averaged over about 0.1 eV.", "A label such as Ca1 counts that element's sites, in the structure's order.", "The formation energy is relative to fcc Ca, α-Ga and black P (measured enthalpies usually start from red P or else from white P, which lies higher).", "Our list of phases has no other structure of this formula, so none was compared."], "values": {"formation_energy_eV_per_atom": -0.823, "energy_above_hull_meV_per_atom": 86, "cohesive_energy_eV_per_atom": 3.47, "band_gap_eV": 0.0, "states_at_fermi_level_per_eV_per_atom": 0.31, "unenhanced_sommerfeld_coefficient_mJ_per_K2_per_mol_of_atoms": 0.73, "density_g_per_cm3": 2.69, "volume_Å3_per_atom": 27.25, "magnetic_order": "none", "dimensions_of_bonding": 3, "is_polar": false, "nearest_neighbours_Å": {"Ca–P": 2.87, "Ca–Ga": 3.03}, "neighbours": {"Ca1": "3 P (2 at 2.87 and 1 at 3.00 Å) and 2 Ga at 3.27 and 3.47 Å [CaP₃, with angles of 93 and 100°]", "Ca2": "1 P at 2.95 Å and 4 Ga (2 at 3.03 and 2 at 3.11 Å)", "Ca3": "3 P (2 at 2.90 and 1 at 2.95 Å) and 2 Ga at 3.35 Å [CaP₃, with angles of 99 and 106°]", "Ga": "8 Ca at 3.03 to 3.47 Å", "P": "7 Ca at 2.87 to 3.00 Å"}, "shortest_distances_of_other_pairs_Å": {"Ca–Ca": 3.37, "Ga–Ga": 3.97}, "lowest_mixture_of_other_formulas": [{"formula": "Ca5P3", "space_group": "P6_3/mcm", "share_of_atoms": 0.533, "formation_energy_eV_per_atom": -1.28, "structure_is_by_analogy": true}, {"formula": "Ca8Ga7", "space_group": "P2_13", "share_of_atoms": 0.37, "formation_energy_eV_per_atom": -0.517, "structure_is_by_analogy": true}, {"formula": "Ca28Ga11", "space_group": "Imm2", "share_of_atoms": 0.096, "formation_energy_eV_per_atom": -0.363, "structure_is_from": "the Materials Project"}], "energy_above_that_mixture_meV_per_atom": 86}, "structure": {"cell": {"a": 7.284, "b": 4.407, "c": 16.977}, "sites": [["Ca", "4c", 0.0188, 0.25, 0.0991], ["Ca", "4c", 0.1594, 0.25, 0.7079], ["Ca", "4c", 0.364, 0.25, 0.9448], ["Ga", "4c", 0.1425, 0.25, 0.2962], ["P", "4c", 0.2676, 0.25, 0.5406]], "relaxed_in": "r²SCAN+rVV10", "before_relaxation": {"source": "a calculated one from the Open Quantum Materials Database", "space_group": "Pnma", "cell": {"a": 7.301, "b": 4.457, "c": 16.992}, "sites": [["Ca", "4c", 0.0191, 0.25, 0.0989], ["Ca", "4c", 0.1625, 0.25, 0.7083], ["Ca", "4c", 0.3634, 0.25, 0.9455], ["Ga", "4c", 0.1394, 0.25, 0.2974], ["P", "4c", 0.2678, 0.25, 0.5403]]}}, "notes_on_the_results": {"notes": ["Through their 3 P, Ca1 and Ca3 each share edges with 3 Ca, and corners with 12 Ca (Ca–P–Ca 70 to 163°). Through its 1 P, Ca2 shares corners with 6 Ca (Ca–P–Ca 70 to 158°). That count leaves out Ga.", "No lower state came from starting with parallel or opposed spins. The first, coarse run had moments, which died in the relaxation."], "on_the_method": {"known_error": "On compounds with a large volume per atom in our tests, it missed measured formation enthalpies by 0.06 eV per atom and volumes by 1.7% on average. Its competing phases and elements may have used any of our builds. Put on one zero, their energies agreed within 0.13 meV per atom in nine of ten, but about one magnetic run in fifty ended in another state."}}, "run_times": {"relaxation_and_ground_state": ["The learned potential PET-MAD, first guess at the structure, which DFT may not use (20 atoms): 13 s on 4 vCPUs (AMD EPYC).", "r²SCAN+rVV10 single point (20 atoms, 16 k-points, spin-polarised): 78 s on 4 vCPUs (Intel Xeon).", "r²SCAN+rVV10 single point, 9 runs: from 13 s (20 atoms, 64 k-points, spin-polarised, light settings) to 63 s (40 atoms, 32 k-points, spin-polarised, light settings) on 16 vCPUs, summing to 3.9 min.", "r²SCAN+rVV10 relaxation, 2 runs (20 atoms, 80 k-points, spin-polarised, 6 steps): 29 to 50 s each on 16 vCPUs.", "r²SCAN+rVV10 single point with band energies (20 atoms, 100 k-points, bands at 110 k-points): 57 s on 16 vCPUs (Intel Xeon).", "Together these used 1.7 vCPU-hours."]}}